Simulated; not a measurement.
{"formula": "Rb2CO3", "space_group": "Pnma", "property": "lattice thermal conductivity", "of": {"temperature_K": 300}, "method": {"name": "harmonic phonons by finite displacements in r²SCAN", "program": "Our DFT code for the forces and phonopy 4.13 for the interpolation, with our own scripts for the force constants and sums", "known_error": "In our tests of r²SCAN, 11 of 136 crystals with a measured structure had an imaginary mode, and in 7 crystals whose lowest mode was at 20i to 73i cm⁻¹, VASP's lay within 9 cm⁻¹ of it."}, "notes": ["Wavevectors q are in the reciprocal axes of the conventional cell.", "The remaining notes are on the crystal's structure and ground state.", "The gap in r²SCAN is typically 20 to 30% too narrow, by our tests."], "caution": "Some of these results are doubtful; see the notes after them.", "values": {"conductivity_W_per_m_K": null}, "structure": {"cell": {"a": 7.484, "b": 5.952, "c": 9.98}, "sites": [["Rb", "4c", 0.0329, 0.25, 0.2265], ["Rb", "4c", 0.1841, 0.25, 0.5823], ["C", "4c", 0.2568, 0.25, 0.9176], ["O", "4c", 0.3221, 0.25, 0.0379], ["O", "8d", 0.2258, 0.0618, 0.8575]], "relaxed_in": "r²SCAN", "starting_structure": "a calculated one from the Materials Project"}, "ground_state": {"method": "r²SCAN", "program": "our DFT code", "energy_above_hull_meV_per_atom": 0, "magnetic_order": "none"}, "notes_on_the_results": {"notes": ["No conductivity was calculated, since the Boltzmann equation needs every phonon to be real.", "There are imaginary modes at 3 of the 8 wavevectors that were calculated. The lowest calculated mode is 25i cm⁻¹ at q = (1/2, 0, 0). It has 60% of its kinetic energy on Rb and 37% on O. O moves furthest. So the crystal would probably distort at 0 K, unless zero-point motion prevents it. Heat can make such a structure stable, which harmonic phonons can't show."]}, "run_times": {"this_property": ["Our DFT code, r²SCAN single point (24 atoms, 32 k-points): 22 s on 4 vCPUs (AMD EPYC).", "Our DFT code, r²SCAN single point, 91 runs: from 7 s (24 atoms, 32 k-points) to 24 s (48 atoms, 16 k-points) on 16 vCPUs (AMD EPYC), summing to 26 min.", "Our DFT code, r²SCAN DFPT permittivity and Born charges with their ground state (24 atoms, 24 k-points, further k-points of its own for the field's response): 17 s on 16 vCPUs (AMD EPYC).", "phonopy, phonon spectrum and thermal properties from given force constants (24 atoms): 12 s on 4 vCPUs (Intel Xeon).", "phonopy, phonon density of states from given force constants (24 atoms): 2 s on 4 vCPUs (Intel Xeon).", "Together these used 7.0 vCPU-hours."]}}